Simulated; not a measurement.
{"material": "amorphous Si₇₅C₁₇O₈ at 2.451 g/cm³", "nominal_atomic_percent": {"C": 17.0, "O": 8.0, "Si": 75.0}, "how_its_cells_were_made": "Learned potentials (NEPs) cooled 6 melts of about 100 atoms (starting temperature 3200 to 3700 K) at 6.9 to 31 K/ps, at the stated density. Of several coolings of each, the amorphous one of lowest energy was annealed by the learned potential PET-MAD. The amorphous ones were 6 from the NEP fitted to PBEsol. VASP, in r²SCAN+rVV10 without spin, then relaxed each glass's atoms at 0 K. Springs hindered gas molecules from forming while it was hot, and O from bonding to C or H. The density is an input. So fast a quench leaves far more dangling bonds than a real film has, and the composition may really crystallise or unmix.", "cell": "Number 4 of 6. One cell's values scatter about the glass's.", "atoms_in_the_cell": {"C": 17, "O": 8, "Si": 75}, "structure": {"method": "A learned potential's quench, last relaxed in r²SCAN+rVV10 by our DFT code.", "cubic_cell_side_angstrom": 11.822, "positions_angstrom": {"C": [[8.47, 11.16, 9.27], [10.66, 0.45, 10.75], [4.26, 5.34, 9.79], [10.27, 1.62, 7.82], [5.29, 11.57, 0.85], [4.67, 2.43, 11.12], [4.71, 2.87, 8.11], [8.31, 11.38, 6.24], [5.34, 0.3, 6.23], [7.25, 6.87, 3.9], [9.5, 3.25, 10.4], [9.06, 8.27, 2.39], [8.36, 10.87, 0.85], [6.08, 9.54, 7.86], [5.41, 11.77, 9.38], [7.41, 1.97, 8.26], [7.44, 1.37, 11.28]], "O": [[6.36, 8.96, 1.65], [6.63, 9.72, 10.87], [3.86, 9.41, 11.75], [9.13, 8.56, 5.42], [1.09, 9.6, 6.41], [6.69, 3.93, 9.99], [6.36, 9.57, 5.02], [0.31, 2.72, 9.72]], "Si": [[10.3, 4.99, 10.2], [2.71, 9.26, 6.16], [0.33, 8.71, 10.94], [7.39, 1.98, 1.28], [10.99, 11.19, 2.07], [5.5, 3.65, 4.65], [4.35, 10.23, 8.8], [5.92, 1.26, 4.62], [2.77, 6.08, 3.02], [5.41, 4.16, 6.91], [9.86, 3.31, 6.94], [11.68, 0.93, 6.72], [4.02, 8.55, 10.37], [3.6, 8.08, 4.16], [5.04, 3.64, 9.84], [5.36, 1.11, 2.24], [9.86, 8.43, 10.76], [3.22, 2.24, 2.35], [8.58, 6.53, 10.43], [2.08, 11.26, 9.33], [2.13, 0.26, 11.53], [8.8, 0.28, 2.31], [11.05, 6.04, 4.25], [10.61, 5.42, 7.77], [0.62, 2.37, 5.06], [7.63, 3.75, 7.49], [1.92, 7.64, 9.63], [1.78, 3.38, 9.95], [11.74, 10.58, 5.74], [1.44, 8.2, 1.13], [7.7, 4.29, 1.52], [9.07, 7.58, 4.06], [9.02, 3.13, 4.71], [3.48, 11.67, 5.95], [0.66, 5.97, 6.3], [2.2, 0.91, 4.06], [11.06, 3.61, 3.65], [3.62, 10.73, 0.86], [2.56, 9.6, 2.64], [0.85, 10.91, 3.61], [3.32, 4.05, 3.94], [8.21, 0.75, 4.65], [2.85, 2.94, 7.89], [6.24, 7.66, 7.4], [2.04, 0.83, 7.53], [2.41, 5.52, 10.48], [7.75, 2.66, 10.02], [7.0, 6.16, 0.3], [9.61, 9.48, 1.17], [11.67, 2.93, 1.42], [0.48, 6.44, 2.3], [7.37, 7.68, 2.09], [8.63, 0.62, 7.85], [9.7, 3.66, 0.45], [11.76, 0.74, 0.43], [4.93, 6.54, 11.1], [8.78, 0.03, 11.04], [0.08, 4.99, 0.34], [8.2, 6.21, 8.11], [6.52, 10.6, 6.31], [2.46, 7.25, 7.4], [4.51, 6.09, 8.02], [2.99, 2.4, 11.73], [10.68, 1.98, 9.66], [1.97, 4.02, 5.96], [5.64, 1.25, 7.98], [7.36, 4.88, 3.82], [6.77, 10.47, 9.38], [6.0, 7.91, 4.97], [3.07, 6.5, 0.74], [11.63, 10.78, 9.85], [5.58, 0.85, 11.08], [9.57, 9.89, 6.3], [9.73, 9.81, 8.8], [6.63, 10.24, 0.65]]}}, "density": {"method": "It's an input.", "g_per_cm3": 2.45}, "pressure": {"method": "The static pressure at that density, in r²SCAN+rVV10 by our DFT code.", "known_error": "It was within 1.5 GPa of VASP's in 19 films. It depends on the quench, and isn't a prediction of a deposited film's stress.", "gpa": -3.1}, "thermal_conductivity": {"method": "Calculated by the harmonic theory of Allen and Feldman, in r²SCAN+rVV10 without spin, by our plane-wave PAW DFT code. That relaxed the cell's atoms again at its volume, to 0.003 eV/Å, and found its force constants by perturbation theory, at 500 eV and the k-point (¼, ¼, ¼). They were interpolated to 4×4×4 wavevectors. The long-ranged forces of the Born charges are left out in this cell, where the filled and empty levels at that k-point, which may be a defect's, lie within 0.5 eV, and the levels there are smeared by 0.05 eV. A mode's diffusivity sums its couplings to the others by the heat flux, and we gave that sum's delta function a Gaussian's standard deviation of 1.2 meV, which is four spacings of the lower half of the modes. The modes have Bose–Einstein statistics, and the structure is frozen at every temperature. Anharmonicity, the long free paths of sound waves, any electrons' heat and a film's interfaces are left out.", "known_error": "It failed its check, and can read far too low. For 17 films of silicon nitride, silicon and carbon at room temperature, it gave a median 0.7 of the measured value, and 0.4 to 1.0 for eight in ten. It told them apart no better than one constant does. Hydrogenated silicon came out at a third of the measured value, and a bulk diamond-like carbon at under a tenth. Three carbon films read 0.8 to 1.5 at room temperature, and 0.4 to 0.9 at 100 K.", "cautions": ["Some of these results are doubtful; see the notes after them."], "at_300_k_w_per_m_k": 0.775, "along_x_y_and_z_at_300_k_w_per_m_k": [0.778, 0.707, 0.842], "by_temperature_w_per_m_k": {"100 K": 0.422, "150 K": 0.583, "200 K": 0.679, "250 K": 0.738, "300 K": 0.775, "400 K": 0.818, "500 K": 0.839, "600 K": 0.852}, "notes_on_the_results": {"cautions": ["In this cell, halving or doubling the Gaussian changes the value at 100 K by 16%."]}}, "run_times": ["r²SCAN+rVV10 relaxation, perturbation theory and Allen–Feldman sums in our DFT code (100 atoms): 617 s on 16 vCPUs (AMD EPYC)."]}